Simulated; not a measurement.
{"formula": "AgVO2(IO3)2", "space_group": "Pccn", "property": "the band gap in the modified Becke–Johnson potential, a semilocal stand-in for a hybrid", "method": {"name": "the mBJ potential, starting from the crystal as relaxed in r²SCAN", "program": "VASP 6.6.1", "run_in": "mBJ", "in_general": "Tran and Blaha's potential (2009) is made for gaps. It is self-consistent on the ground state's structure and magnetic order, without spin–orbit coupling. In our tests against measured gaps, it erred by 0.2 eV without bias for 29 common s–p semiconductors, where r²SCAN was 0.55 too low. mBJ averaged 0.7 too low for wide-gap insulators, 0.4 for empty d shells and 1.3 for copper(I). Open d shells can be far off. VASP gives the potential and its levels, and our own scripts find the band edges.", "caveats": ["The authors of mBJ fitted its two parameters to the measured band gaps of 23 solids, and this crystal may have been among them."]}, "structure": {"cell": {"a": 10.695, "b": 17.814, "c": 14.133}, "sites": [["Ag", "8e", 0.2381, 0.1403, 0.2413], ["Ag", "8e", 0.248, 0.1347, 0.0129], ["V", "8e", 0.2312, 0.6072, 0.2371], ["V", "8e", 0.2356, 0.612, 0.9928], ["I", "8e", -0.0022, 0.5121, 0.3775], ["I", "8e", 0.0093, 0.2155, 0.6234], ["I", "8e", 0.0185, 0.7064, 0.6239], ["I", "8e", 0.0432, 0.0179, 0.375], ["O", "8e", 0.069, 0.1197, 0.6214], ["O", "8e", 0.0813, 0.1013, 0.1203], ["O", "8e", 0.1004, 0.1347, 0.8806], ["O", "8e", 0.1092, 0.1109, 0.3804], ["O", "8e", 0.1057, 0.2442, 0.7253], ["O", "8e", 0.1088, 0.6635, 0.7229], ["O", "8e", 0.1068, 0.2499, 0.0267], ["O", "8e", 0.1065, 0.5316, 0.276], ["O", "8e", 0.1142, 0.5242, 0.4723], ["O", "8e", 0.1218, 0.6724, 0.528], ["O", "8e", 0.1233, 0.6685, 0.0211], ["O", "8e", 0.1324, 0.5203, 0.9779], ["O", "8e", 0.1384, 0.5135, 0.776], ["O", "8e", 0.1386, 0.6764, 0.2225], ["O", "8e", 0.2431, 0.6266, 0.8747], ["O", "8e", 0.2469, 0.5698, 0.1261]], "relaxed_in": "r²SCAN", "starting_structure": "a measured one from the Crystallography Open Database"}, "values": {"band_gap_in_mBJ_in_eV": 1.07, "excess_of_the_least_direct_gap_over_the_band_gap_in_mBJ_in_eV": 0}, "notes_on_the_results": {"notes": ["Band gap in mBJ, by VASP, on the structure that r²SCAN gave: 1.07 eV, direct, at Γ.", "The potential's strength c, which follows from the cell's mean of |∇ρ|/ρ, is 1.43. Becke and Johnson's own potential has c = 1.", "Band gap in r²SCAN itself, by our DFT code in the ground state: 1.48 eV, direct, at Γ."]}, "run_times": {"this_calculation": ["VASP, mBJ ground state and band-edge search (192 atoms, 4 k-points): 17 h on 60 vCPUs (AMD EPYC)."]}}